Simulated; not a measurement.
{"formula": "IrGa5", "space_group": "I4/mcm", "property": "optical response and colour of a metal", "method": {"name": "r²SCAN", "program": "dft", "known_error": "In our tests on 21 metals, its reflectance near 633 nm missed the measured one by 4 percentage points in the median, but by 19 to 28 in copper, TiN and AuAl₂, and in an earlier test by 38 in VN."}, "notes": ["The spectrum is that of independent particles, without local fields or spin–orbit coupling. The free electrons' damping isn't calculated, but taken as 0.1 eV. The transitions between bands are smeared by 0.1 eV, and their lifetimes, which would smooth peaks and dips, are left out.", "A reflectance is a flat surface's at normal incidence, and the colour is that of its mirror reflection in daylight. They and ε are means over polarisations. The film is free-standing and has that mean ε, and the sunlight is AM1.5G. The sphere is far smaller than the wavelength, and a value for a range is a mean over photon energy.", "The lowest plasmon is taken as the first energy at which ε₁ rises through zero with an ε₂ under 2, or under 5 if that zero is sharp. The strongest peak of energy loss can lie far higher. Over 8 eV ε₁ often grazes zero, so the plasmon can be many eV wide, and another zero could have counted. Its energy hasn't been tested against measurement."], "values": {"unscreened_plasma_energy_of_free_electrons_eV": 3.46, "least_unscreened_plasma_energy_over_polarisations_eV": 3.29, "polarisation_of_plasmon_and_onset": "along c", "lowest_plasmon_eV": 15.81, "interband_onset_eV": null, "reflectance_percent": {"450 nm": 57, "550 nm": 53, "633 nm": 48, "650 nm": 49}, "permittivity_at_633_nm": {"ε1": 14, "ε2": 18}, "interband_ε2": {"0.5 eV": 49, "0.75 eV": 31, "1 eV": 25, "1.25 eV": 18, "1.5 eV": 19, "2 eV": 18, "3 eV": 27, "5 eV": 11}, "colour_CIELAB": {"L*": 78, "a*": -2, "b*": -5, "C*": 5}, "sunlight_absorbed_by_an_opaque_piece_percent": 47, "daylight_through_a_10_nm_film_percent": 17, "width_of_hyperbolic_range_eV": 0.0, "absorption_of_a_small_sphere_in_water_um2_per_um3": {"400 to 700 nm": 7.2, "700 to 1350 nm": 4.6}, "mean_interband_ε2_from_800_to_2500_nm": 26}, "structure": {"cell": {"a": 6.509, "c": 9.559}, "sites": [["Ir", "4a", 0, 0, 0.25], ["Ga", "4c", 0, 0, 0], ["Ga", "16l", 0.1494, 0.6494, 0.1429]], "relaxed_in": "r²SCAN", "starting_structure": "a calculated one, made by putting other elements into a structure from the Materials Project or the Crystallography Open Database and relaxing it with the learned potential PET-OMat"}, "ground_state": {"method": "r²SCAN", "program": "dft", "energy_above_hull_meV_per_atom": 2, "magnetic_order": "none"}, "notes_on_the_results": {"notes": ["The free electrons' plasma energy is 3.46 eV (3.3 across c and 3.8 along c). The plasmon is given for light polarised along c, where the crystal conducts best. That polarisation's ε₁ first rises through zero at 0.63 eV, but with an ε₂ of 54 that is too damped to count as a plasmon. The lowest zero that is sharp, or has little loss, is the plasmon at 15.81 eV.", "Up to 8 eV, the mean ε₂ of the transitions between bands has a local peak of 30 at 2.5 eV. For light polarised along c, the ε₂ of the transitions between bands is already over 1 at 0.3 eV, the lowest energy that is looked at, so no onset is given. A clear window, in which it stays under 1 just above the plasmon, is looked for only where the plasmon lies under 5 eV.", "At 633 nm, depending on the polarisation, it reflects 45% across c and 54% along c, a contrast of 9 points.", "Between 0.5 and 5 eV, a small sphere of it in water absorbs with its most prominent peak at 1.08 eV, where its cross-section for each volume is 5.6 μm² per μm³ and ε is 3.4 + 12i for the polarisation that absorbs most. By 5 eV that cross-section has risen further, to 42. The sphere's plasmon needs ε₁ near −3.5 and a small ε₂.", "From 2.53 eV to 3.53 eV, ε₁ is negative for one polarisation and positive for another, and that is the widest of several such stretches. But to count as hyperbolic it has to be larger in size than ε₂ in both, and no such range is 0.05 eV wide. Within that stretch it comes nearest at 2.90 eV, where ε is 11 + 28i across c and −10 + 26i along c."]}, "run_times": {"this_property": ["r²SCAN single point with independent-particle optics (12 atoms, 7×7×7 k-mesh, 154 bands, k·p interpolation between the k-points): 80 s on 4 vCPUs (AMD EPYC)."]}}